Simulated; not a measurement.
{"formula": "Ba3InAs3", "space_group": "Pnma", "property": "relaxed structure and formation energy", "method": {"name": "r²SCAN+rVV10", "program": "dft", "known_error": "On compounds with a large volume per atom in our tests, it missed measured formation enthalpies by 0.06 eV per atom and volumes by 1.7% on average. Its competing phases and elements may have used one too. Put on one zero, their energies agreed within 0.13 meV per atom in nine of ten, but about one magnetic run in fifty ended in another state."}, "notes": ["A learned potential took the relaxation's first steps, and DFT finished it. No distortion of lower symmetry was looked for, except any that an order of spins or orbitals brings, so the crystal may be unstable against one.", "The hull is built from a list of measured and predicted phases of these elements, in the same method. Most of those were relaxed by a learned potential and then loosely by DFT, which in a few left the potential's cell as it was.", "A label such as Ba1 counts that element's sites, in the structure's order.", "The formation energy is relative to bcc Ba, fcc In and grey As."], "caution": "Some of these results are doubtful; see the notes after them.", "structure": {"cell": {"a": 13.985, "b": 4.617, "c": 14.43}, "sites": [["Ba", "4c", 0.0805, 0.25, 0.108], ["Ba", "4c", 0.2773, 0.25, 0.3001], ["Ba", "4c", 0.3641, 0.25, 0.0012], ["In", "4c", 0.0548, 0.25, 0.7031], ["As", "4c", 0.042, 0.25, 0.3507], ["As", "4c", 0.087, 0.25, 0.8853], ["As", "4c", 0.2336, 0.25, 0.628]], "relaxed_in": "r²SCAN+rVV10", "before_relaxation": {"source": "a measured one from the Crystallography Open Database", "space_group": "Pnma", "cell": {"a": 13.84, "b": 4.601, "c": 14.45}, "sites": [["Ba", "4c", 0.0789, 0.25, 0.1079], ["Ba", "4c", 0.2768, 0.25, 0.2982], ["Ba", "4c", 0.3629, 0.25, 0.0004], ["In", "4c", 0.0553, 0.25, 0.7033], ["As", "4c", 0.0416, 0.25, 0.35], ["As", "4c", 0.0896, 0.25, 0.8849], ["As", "4c", 0.2345, 0.25, 0.6277]]}}, "values": {"formation_energy_eV_per_atom": -1.234, "energy_above_hull_meV_per_atom": 0, "cohesive_energy_eV_per_atom": 3.88, "band_gap_eV": 0.75, "gap_is_direct": true, "least_direct_gap_eV": 0.75, "density_g_per_cm3": 5.36, "volume_Å3_per_atom": 33.28, "magnetic_order": "none", "dimensions_of_bonding": 3, "is_polar": false, "nearest_neighbours_Å": {"In–As": 2.67, "Ba–As": 3.21}, "neighbours": {"Ba1": "6 As at 3.21 to 3.54 Å [BaAs₆ octahedron, uneven bonds, angles 82 to 94°]", "Ba2": "5 As (2 at 3.23, 1 at 3.37 and 2 at 3.39 Å) [BaAs₅ square pyramid]", "Ba3": "6 As (5 at 3.25 to 3.43 and 1 at 4.22 Å), 3 In (2 at 3.89 and 1 at 3.98 Å) and 3 Ba (2 at 4.20 and 1 at 4.25 Å) [BaAs₆ octahedron, uneven bonds, angles 81 to 97°]", "In": "4 As (1 at 2.67, 1 at 2.73 and 2 at 2.79 Å) [InAs₄ tetrahedron, angles 104 to 112°]", "As1": "2 In at 2.79 Å (112° apart) and 5 Ba at 3.28 to 3.54 Å", "As2": "1 In at 2.67 Å and 6 Ba (5 at 3.21 to 3.29 and 1 at 4.22 Å)", "As3": "1 In at 2.73 Å and 6 Ba (2 at 3.25, 2 at 3.39 and 2 at 3.49 Å)"}, "shortest_distances_of_other_pairs_Å": {"Ba–In": 3.58, "Ba–Ba": 3.91}, "lowest_mixture_of_other_formulas": [{"formula": "Ba5As4", "space_group": "Cmce", "share_of_atoms": 0.429, "formation_energy_eV_per_atom": -1.375, "structure_is_by_analogy": true}, {"formula": "Ba3In2As4", "space_group": "C2/c", "share_of_atoms": 0.429, "formation_energy_eV_per_atom": -1.081, "structure_is_by_analogy": true}, {"formula": "BaInAs", "space_group": "Pnma", "share_of_atoms": 0.143, "formation_energy_eV_per_atom": -1.016, "structure_is_from": "OQMD"}], "energy_above_that_mixture_meV_per_atom": -36}, "measured": ["Measured at an unlisted temperature: a = 13.840 Å, b = 4.601 Å and c = 14.450 Å (Zeitschrift für Kristallographie 211, 632, 1996; COD 8103915). The relaxed volume is 1.3% larger. In the measured cell, the relaxed fractional coordinates put every atom within 0.04 Å of its measured place.", "Measured: volume 32.86 Å³/atom (diffraction)."], "notes_on_the_results": {"notes": ["Through its 6 As, Ba1 shares faces with 2 Ba, edges with 5 Ba and 2 In, and corners with 13 Ba (Ba–As–Ba 113 to 159°) and 3 In. Through its 5 As, Ba2 shares a face with 1 Ba, edges with 6 Ba and 2 In, and corners with 9 Ba (Ba–As–Ba 113 to 159°) and 2 In. Through its 6 As, Ba3 shares a face with 1 Ba, edges with 7 Ba and 3 In, and corners with 10 Ba (Ba–As–Ba 125 to 152°) and 3 In. Through its 4 As, In shares edges with 7 Ba, and corners with 8 Ba and 2 In (In–As–In 112°).", "An estimate puts this formula's other structure higher. It rests on a stored DFT result in the DFT code's r²SCAN, shifted by a fit to the scale of the DFT code's r²SCAN+rVV10. Only the shift depends on a structure that a learned potential relaxed. The nearest is in space group Cmce, and is estimated to lie about 10 meV per atom higher.", "The relaxed crystal is itself among the listed phases, one from the Materials Project, and the Materials Project or the COD lists a sample in its space group.", "No moments survive from a start with parallel spins.", "The band gap is direct, at Γ.", "At its size, the gap in r²SCAN+rVV10 is typically 20 to 40% too narrow, by our tests, and can be under half the real one."]}, "run_times": {"relaxation_and_ground_state": ["r²SCAN+rVV10 single point, 2 runs (28 atoms): 15 s (12 k-points, spin-polarised) and 16 s (40 k-points) on 16 vCPUs (AMD EPYC).", "r²SCAN+rVV10 relaxation (28 atoms, 24 k-points, 5 steps): 29 s on 16 vCPUs (AMD EPYC).", "r²SCAN+rVV10 single point with band energies, 2 runs (28 atoms, 32 k-points): 38 s (bands at 4 k-points) and 47 s (bands at 62 k-points) on 16 vCPUs.", "Together these used 39 vCPU-minutes."]}}